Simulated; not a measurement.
{"material": "amorphous SiO₂/largely crystalline HfO₂ with an oxide layer of 50% P and 50% W", "family": "dipole layers between amorphous silica and largely crystalline hafnia", "design": {"dopant": "W", "codopant": "P", "share": 50}, "added_cations_1e14_per_cm2": {"P": 3.63, "W": 3.63}, "method": "Learned potentials made this structure. NEP89 quenched the two films, and PET-MAD relaxed them, and then, with every mass set to 25 u, melted the middle of the stack at 5000 K, held it at 3200 K for 4.5 ps, cooled it to 1400 K in 9 ps and then to 100 K, and relaxed it. r²SCAN at 500 eV (PAW, Γ point, dipole correction) then relaxed it for up to 12 steps, towards 0.12 eV/Å. Atoms tagged 0 stayed where the potentials put them, and those tagged 2 moved as one body. The undoped stacks' and crystalline oxides' values were calculated beforehand in the DFT code, with the same PAW files. A threshold shift is the vacuum step of a blank, which is the same stack with a layer of HfO₂, less this stack's. In trials with P alone, no chain of bonds joined the silica to the hafnia in 3 of 16 cells. The shift of such a cell is that of two separate faces with the oxide between them, and not of a bonded gate stack.", "check_against_measurements": "This method missed its check: for six elements, differences between mean shifts were 0.32 V off, where 0.25 was allowed and predicting no change gives 0.44. That supports a large change's direction, and not its size. The other quantities are unchecked. No measured shift was compared for P. No measured shift was compared for W.", "limits": "There is no silicon channel, gate metal or fixed charge, and the layer was put at the interface by hand. The potentials have no explicit long-range electrostatics. PET-MAD's energies favour large dipoles more than r²SCAN's do, so it probably exaggerates differences between layers. The slab's free faces can set its gap. The melt's height is fixed by an assumed volume for each oxide, which the added thickness mostly repeats.", "note": "This is one small glass. Its step scatters from glass to glass by 0.6 to 1.2 V, depending on the layer, so only the mean of many is a prediction. A state's shares are as the DFT code divides it among the atoms, and another division would give other shares.", "zero_of_the_shifts": "The blank only adds HfO₂ to HfO₂, which should shift nothing, yet its vacuum step lies 0.26 ± 0.05 V from that of the stack with no layer, for an unknown cause. So the zero of these shifts is unsure by about that much, and those from the blank were mostly more negative than the measured ones.", "threshold_shift_of_all_cells_V": {"mean": -0.335, "standard_error": 0.097, "cells": 124, "mean_from_the_stack_with_no_layer": -0.058}, "left_out_of_the_mean_because": "the gap was under 0.2 eV", "r2SCAN": {"vacuum_step_hafnia_less_silica_eV": -4.42, "slab_gap_eV": 0.035, "highest_filled_state_shares": {"O": 0.95, "Si": 0.04, "Hf": 0.0, "W": 0.0, "P": 0.0}, "lowest_empty_state_shares": {"O": 0.36, "Si": 0.0, "Hf": 0.07, "W": 0.57, "P": 0.01}, "threshold_shift_V": 2.562, "largest_force_left_eV_per_angstrom": 0.07, "dopants": {"P": {"effective_coordination_number": 3.9, "oxygen_bond_angstrom": 1.536, "share_of_its_oxygens_on_Si": 0.19, "share_of_its_oxygens_on_Hf": 0.38}, "W": {"effective_coordination_number": 4.37, "oxygen_bond_angstrom": 1.855, "share_of_its_oxygens_on_Si": 0.0, "share_of_its_oxygens_on_Hf": 0.39}}, "Si_O_Si_bridges": 46, "oxygens_on_one_Si": 4, "O_O_bonds": 0}, "structure_from_the_learned_potentials": {"cell_angstrom": [10.5, 10.5, 31.0], "elements": "O O Si O Si O O O O O Si Si O O O O O O O Si O O Si O O O O O Si O O O O Si O Si O Si O O Si O O O Si O O O Si O Si Si Si Si Si O O O O O O O O O Si Si Si Si O Si O Si Hf O O O Hf Hf O O O O O O Hf Hf O O O O O O O O O O O O O O O Hf Hf O O Hf Hf O O Hf Hf O O O Hf O O Hf Hf Hf O Hf O O O O O Hf O O Hf Hf O Hf O O O O Hf Hf O O Hf Hf W W O O O P O P O W P O O O O O O O O P O O O O O O O O W O", "tags": "000100110111100000111011001101010000010101100100101111111100111110000000112212212121222121111221222222112111122221221122112121122211211112121112111111111111111111111111111111", "positions_angstrom": [[3.497, 2.172, 6.442], [4.709, 10.22, 8.77], [0.591, 2.062, 8.804], [7.504, 2.601, 9.438], [2.102, 1.363, 6.453], [1.678, 7.81, 5.345], [0.651, 2.15, 10.396], [3.968, 3.436, 12.363], [9.574, 1.588, 8.461], [8.58, 0.504, 10.7], [7.054, 4.056, 9.88], [9.58, 5.218, 11.484], [5.876, 4.105, 10.942], [1.025, 2.388, 5.787], [9.637, 4.157, 6.536], [4.038, 8.484, 5.997], [7.383, 0.137, 8.412], [5.687, 0.768, 6.602], [4.967, 7.73, 10.781], [4.583, 4.733, 11.626], [10.42, 5.996, 10.324], [10.448, 8.305, 9.078], [4.746, 1.023, 9.833], [8.276, 4.722, 10.684], [1.365, 6.654, 7.725], [8.922, 6.267, 8.156], [8.346, 7.647, 10.409], [2.353, 7.748, 9.986], [2.509, 8.99, 6.103], [9.111, 9.171, 12.483], [2.26, 10.498, 5.577], [3.351, 1.394, 10.658], [4.19, 7.248, 8.373], [8.236, 1.189, 9.28], [9.948, 6.637, 5.81], [6.011, 10.142, 7.744], [7.526, 5.428, 6.116], [3.806, 7.02, 9.911], [5.747, 3.474, 6.517], [4.534, 8.608, 13.145], [4.978, 2.168, 7.057], [3.0, 5.046, 14.595], [10.31, 3.949, 12.158], [4.911, 2.234, 8.7], [9.001, 5.64, 6.664], [6.916, 7.77, 12.627], [5.216, 6.1, 6.477], [1.629, 1.094, 8.001], [0.403, 2.442, 11.962], [0.963, 3.523, 8.164], [5.366, 7.489, 12.326], [9.504, 7.039, 9.446], [4.364, 9.991, 13.924], [3.297, 1.96, 12.185], [8.416, 7.762, 12.039], [3.684, 5.484, 10.47], [4.976, 5.939, 12.678], [1.804, 2.276, 12.692], [6.573, 4.87, 8.57], [2.074, 9.091, 7.655], [5.736, 10.458, 14.647], [5.857, 0.838, 10.929], [9.99, 1.301, 12.65], [3.78, 0.773, 13.202], [8.829, 0.26, 12.257], [6.244, 4.941, 6.963], [4.938, 7.596, 7.005], [1.471, 7.997, 8.651], [6.199, 8.6, 7.277], [1.042, 6.544, 6.126], [1.518, 5.007, 5.842], [0.704, 3.779, 6.562], [10.048, 9.115, 21.515], [8.12, 2.513, 21.64], [6.342, 6.516, 23.84], [9.842, 3.993, 23.65], [6.542, 3.778, 21.653], [8.091, 5.4, 24.132], [8.087, 9.28, 25.586], [8.145, 10.155, 21.803], [6.341, 3.991, 23.648], [4.616, 4.785, 21.905], [2.841, 6.515, 23.842], [9.92, 2.058, 20.119], [4.59, 5.401, 24.132], [1.09, 0.153, 24.118], [8.094, 6.841, 25.652], [8.175, 5.072, 21.956], [9.84, 1.272, 23.832], [6.883, 9.952, 19.608], [9.766, 5.006, 19.866], [6.821, 4.311, 17.512], [2.869, 5.93, 20.369], [4.588, 9.28, 25.59], [4.591, 6.84, 25.655], [10.248, 10.089, 19.673], [6.338, 9.244, 23.637], [4.589, 4.027, 25.601], [9.841, 6.518, 23.83], [4.589, 1.585, 25.647], [9.841, 9.246, 23.635], [6.342, 7.99, 25.223], [4.864, 6.389, 20.423], [4.577, 10.316, 22.004], [2.841, 9.241, 23.636], [5.342, 9.66, 18.336], [9.879, 3.679, 21.49], [3.42, 2.273, 20.777], [6.792, 7.331, 20.906], [1.09, 5.401, 24.131], [9.841, 7.988, 25.217], [1.092, 4.027, 25.603], [1.09, 1.584, 25.649], [4.623, 8.469, 19.826], [2.841, 7.99, 25.223], [2.84, 1.267, 23.831], [1.625, 1.477, 18.378], [8.085, 1.151, 20.075], [9.841, 2.734, 25.23], [6.34, 2.733, 25.228], [1.142, 2.695, 21.947], [1.295, 1.341, 20.416], [8.089, 4.026, 25.605], [0.922, 5.224, 21.956], [2.839, 3.991, 23.647], [9.492, 7.473, 20.5], [4.504, 7.647, 22.054], [4.589, 0.151, 24.116], [1.086, 6.839, 25.652], [6.34, 1.268, 23.834], [8.076, 6.146, 19.904], [2.639, 4.121, 21.476], [8.09, 1.584, 25.651], [3.062, 8.982, 21.541], [1.063, 10.465, 22.013], [7.65, 0.699, 13.342], [1.271, 7.906, 21.444], [1.089, 9.279, 25.589], [0.857, 6.354, 20.148], [8.09, 0.154, 24.117], [7.397, 1.985, 18.404], [6.421, 4.949, 20.097], [6.175, 9.123, 21.477], [2.84, 2.733, 25.226], [1.516, 3.267, 17.764], [1.156, 9.476, 18.362], [9.183, 6.404, 12.553], [3.096, 7.094, 16.109], [5.467, 5.857, 16.079], [7.207, 0.436, 14.802], [5.382, 0.855, 17.122], [6.123, 5.702, 17.47], [3.356, 9.484, 15.16], [3.566, 4.956, 16.166], [4.616, 1.956, 19.831], [0.409, 9.966, 16.926], [5.912, 2.006, 20.708], [7.063, 1.924, 15.472], [0.893, 7.714, 18.563], [10.409, 3.468, 17.26], [1.585, 3.776, 19.656], [4.736, 2.937, 18.69], [4.383, 0.557, 19.367], [3.622, 8.474, 16.312], [3.004, 9.2, 17.578], [7.233, 6.644, 18.023], [2.547, 3.143, 16.273], [8.008, 10.086, 15.678], [5.119, 8.506, 16.683], [4.879, 3.458, 16.163], [2.271, 10.001, 19.908], [2.285, 5.122, 17.548], [6.153, 2.468, 17.021], [4.872, 5.873, 18.374]]}, "structure_after_r2SCAN": {"cell_angstrom": [10.5, 10.5, 31.0], "elements": "O O Si O Si O O O O O Si Si O O O O O O O Si O O Si O O O O O Si O O O O Si O Si O Si O O Si O O O Si O O O Si O Si Si Si Si Si O O O O O O O O O Si Si Si Si O Si O Si Hf O O O Hf Hf O O O O O O Hf Hf O O O O O O O O O O O O O O O Hf Hf O O Hf Hf O O Hf Hf O O O Hf O O Hf Hf Hf O Hf O O O O O Hf O O Hf Hf O Hf O O O O Hf Hf O O Hf Hf W W O O O P O P O W P O O O O O O O O P O O O O O O O O W O", "tags": "000100110111100000111011001101010000010101100100101111111100111110000000112212212121222121111221222222112111122221221122112121122211211112121112111111111111111111111111111111", "positions_angstrom": [[3.497, 2.172, 6.442], [4.709, 10.22, 8.77], [0.591, 2.062, 8.804], [7.499, 2.592, 9.478], [2.102, 1.363, 6.453], [1.678, 7.81, 5.345], [0.625, 2.154, 10.403], [3.933, 3.485, 12.35], [9.574, 1.588, 8.461], [8.549, 0.492, 10.711], [7.05, 4.058, 9.878], [9.572, 5.22, 11.484], [5.873, 4.126, 10.948], [1.025, 2.388, 5.787], [9.637, 4.157, 6.536], [4.038, 8.484, 5.997], [7.383, 0.137, 8.412], [5.687, 0.768, 6.602], [4.967, 7.743, 10.764], [4.576, 4.761, 11.601], [10.416, 5.999, 10.334], [10.448, 8.305, 9.078], [4.73, 1.024, 9.82], [8.271, 4.72, 10.694], [1.365, 6.654, 7.725], [8.922, 6.267, 8.156], [8.345, 7.642, 10.409], [2.347, 7.764, 9.996], [2.509, 8.99, 6.103], [9.097, 9.17, 12.504], [2.26, 10.498, 5.577], [3.317, 1.437, 10.613], [4.19, 7.248, 8.373], [8.236, 1.189, 9.28], [9.948, 6.637, 5.81], [6.011, 10.142, 7.744], [7.526, 5.428, 6.116], [3.795, 7.038, 9.897], [5.747, 3.474, 6.517], [4.511, 8.604, 13.13], [4.978, 2.168, 7.057], [2.742, 5.194, 14.404], [10.302, 3.957, 12.18], [4.911, 2.234, 8.7], [9.001, 5.64, 6.664], [6.906, 7.782, 12.625], [5.216, 6.1, 6.477], [1.629, 1.094, 8.001], [0.388, 2.45, 11.961], [0.963, 3.523, 8.164], [5.362, 7.496, 12.298], [9.508, 7.038, 9.435], [4.326, 10.024, 13.816], [3.28, 2.01, 12.123], [8.407, 7.76, 12.029], [3.673, 5.505, 10.458], [4.961, 5.959, 12.674], [1.794, 2.282, 12.689], [6.573, 4.87, 8.57], [2.074, 9.091, 7.655], [5.687, 10.424, 14.615], [5.782, 0.852, 10.975], [9.977, 1.304, 12.665], [3.802, 0.842, 13.146], [8.827, 0.257, 12.255], [6.244, 4.941, 6.963], [4.938, 7.596, 7.005], [1.471, 7.997, 8.651], [6.199, 8.6, 7.277], [1.042, 6.544, 6.126], [1.518, 5.007, 5.842], [0.704, 3.779, 6.562], [9.72, 9.294, 21.333], [7.788, 2.671, 21.46], [6.003, 6.642, 23.687], [9.503, 4.119, 23.497], [6.203, 3.928, 21.49], [7.753, 5.527, 23.979], [7.748, 9.406, 25.433], [7.806, 10.305, 21.676], [6.003, 4.118, 23.496], [4.287, 4.945, 21.761], [2.502, 6.642, 23.689], [9.6, 2.241, 19.951], [4.252, 5.528, 23.979], [0.751, 0.28, 23.965], [7.756, 6.967, 25.499], [7.831, 5.224, 21.816], [9.502, 1.399, 23.679], [6.542, 10.115, 19.469], [9.437, 5.173, 19.726], [6.508, 4.448, 17.377], [2.533, 6.11, 20.235], [4.25, 9.407, 25.437], [4.252, 6.966, 25.502], [9.907, 10.27, 19.523], [6.0, 9.37, 23.484], [4.25, 4.153, 25.448], [9.502, 6.645, 23.677], [4.25, 1.711, 25.494], [9.503, 9.373, 23.482], [6.003, 8.117, 25.07], [4.532, 6.555, 20.269], [4.235, 10.474, 21.863], [2.502, 9.368, 23.483], [5.02, 9.834, 18.181], [9.55, 3.832, 21.327], [3.089, 2.448, 20.606], [6.451, 7.488, 20.753], [0.751, 5.527, 23.978], [9.503, 8.115, 25.064], [0.753, 4.154, 25.45], [0.752, 1.711, 25.496], [4.289, 8.645, 19.696], [2.502, 8.116, 25.07], [2.501, 1.394, 23.678], [1.32, 1.616, 18.211], [7.782, 1.302, 19.892], [9.502, 2.861, 25.077], [6.002, 2.86, 25.076], [0.816, 2.858, 21.778], [0.961, 1.501, 20.238], [7.751, 4.153, 25.452], [0.585, 5.373, 21.805], [2.5, 4.118, 23.494], [9.152, 7.638, 20.365], [4.167, 7.806, 21.911], [4.25, 0.278, 23.964], [0.747, 6.966, 25.5], [6.002, 1.394, 23.681], [7.749, 6.306, 19.76], [2.303, 4.284, 21.304], [7.752, 1.711, 25.498], [2.727, 9.138, 21.372], [0.731, 10.635, 21.867], [7.651, 0.692, 13.376], [0.931, 8.072, 21.32], [0.751, 9.406, 25.436], [0.523, 6.548, 19.993], [7.752, 0.281, 23.964], [7.088, 2.137, 18.26], [6.096, 5.104, 19.947], [5.835, 9.282, 21.321], [2.502, 2.86, 25.074], [1.234, 3.423, 17.582], [0.869, 9.656, 18.16], [9.167, 6.407, 12.561], [2.814, 7.215, 15.961], [5.172, 5.988, 15.933], [7.113, 0.495, 14.794], [5.073, 1.006, 16.958], [5.824, 5.84, 17.328], [3.205, 9.587, 15.0], [3.297, 5.091, 15.974], [4.281, 2.124, 19.656], [0.091, 10.107, 16.732], [5.563, 2.172, 20.551], [6.84, 2.04, 15.354], [0.586, 7.88, 18.433], [10.135, 3.64, 17.072], [1.283, 3.934, 19.478], [4.404, 3.1, 18.515], [4.044, 0.72, 19.214], [3.368, 8.585, 16.157], [2.697, 9.342, 17.386], [6.939, 6.778, 17.87], [2.28, 3.288, 16.102], [7.866, 10.282, 15.824], [4.844, 8.587, 16.611], [4.617, 3.583, 15.939], [1.939, 10.16, 19.758], [2.026, 5.255, 17.375], [5.873, 2.607, 16.828], [4.578, 6.054, 18.23]]}, "run_times": ["melt and quench of 2 cells with the learned potential PET-MAD, 64 runs (174 atoms): 2,220 to 6,675 s each on 4 vCPUs (AMD EPYC, Intel Xeon).", "r²SCAN relaxation, 128 runs (174 atoms): 137 to 687 s each on 16 vCPUs (AMD EPYC, Intel Xeon).", "HSE06 single point, 4 runs (174 atoms): 412 to 804 s each on 16 vCPUs (AMD EPYC, Intel Xeon)."]}